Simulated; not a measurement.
{"formula": "Na2In3GaBr6", "space_group": "C2/m", "property": "electric field gradients and quadrupole couplings", "method": {"name": "r²SCAN+rVV10", "program": "dft", "known_error": "In our tests on 74 crystals, 83 quadrupole couplings of various elements lay typically 10% from the measured ones, and within 25% four times in five, though small ones can be far off."}, "notes": ["The gradients are for atoms at rest. Vzz is the tensor's principal value of largest size. A coupling is the size of eQVzz/h, for the isotope's tabulated quadrupole moment Q (Stone, IAEA, INDC(NDS)-0833, 2021). A site's number counts its element's sites in the structure's order.", "Spin–orbit coupling is left out, which can move the gradients at and beside In. In our tests it moved some heavy elements' by next to nothing, and Bi's in Bi₂Se₃ by over half.", "The remaining notes are on the crystal's structure and ground state.", "The gap of a halide in r²SCAN+rVV10 is typically 25 to 35% too narrow, by our tests."], "values": {"sites": {"Na": {"Vzz_1e21_V_per_m2": -0.22, "asymmetry": 0.54, "isotope": "23Na", "quadrupole_coupling_size_MHz": 0.56, "highest_NQR_line_MHz": 0.293}, "In1": {"Vzz_1e21_V_per_m2": 2.87, "asymmetry": 0.79, "isotope": "115In", "quadrupole_coupling_size_MHz": 53.5, "highest_NQR_line_MHz": 8.45}, "In2": {"Vzz_1e21_V_per_m2": -2.07, "asymmetry": 0.64, "isotope": "115In", "quadrupole_coupling_size_MHz": 38.6, "highest_NQR_line_MHz": 6.21}, "Ga": {"Vzz_1e21_V_per_m2": 1.74, "asymmetry": 0.04, "isotope": "69Ga", "quadrupole_coupling_size_MHz": 7.21, "highest_NQR_line_MHz": 3.61}, "Br1": {"Vzz_1e21_V_per_m2": 5.2, "asymmetry": 0.34, "Vzz_axis": "along its bonds to Ga and In", "isotope": "79Br", "quadrupole_coupling_size_MHz": 38.8, "highest_NQR_line_MHz": 19.8}, "Br2": {"Vzz_1e21_V_per_m2": 1.91, "asymmetry": 0.65, "Vzz_axis": "at 69° to its shortest bond (to Na)", "isotope": "79Br", "quadrupole_coupling_size_MHz": 14.3, "highest_NQR_line_MHz": 7.63}, "Br3": {"Vzz_1e21_V_per_m2": -4.53, "asymmetry": 0.36, "Vzz_axis": "towards a neighbouring Na", "isotope": "79Br", "quadrupole_coupling_size_MHz": 33.8, "highest_NQR_line_MHz": 17.3}}}, "structure": {"cell": {"a": 19.667, "b": 4.334, "c": 9.079, "beta": 106.58}, "sites": [["Na", "4i", 0.3299, 0, 0.1687], ["In", "2a", 0, 0, 0], ["In", "4i", 0.335, 0, 0.6792], ["Ga", "2c", 0, 0, 0.5], ["Br", "4i", 0.1696, 0, 0.6028], ["Br", "4i", 0.1745, 0, 0.0604], ["Br", "4i", 0.4845, 0, 0.2541]], "relaxed_in": "r²SCAN+rVV10", "starting_structure": "a calculated one from the Alexandria database"}, "ground_state": {"method": "r²SCAN+rVV10", "program": "dft", "energy_above_hull_meV_per_atom": 82, "magnetic_order": "none"}, "notes_on_the_results": {"notes": ["By Löwdin's projections, Br1's p orbital along the axis of Vzz holds 1.76 electrons, and the two across it 1.85 each on average; Br2's p orbital along the axis of Vzz holds 1.83 electrons, and the two across it 1.86 each on average; Br3's p orbital along the axis of Vzz holds 1.85 electrons, and the two across it 1.76 each on average. These counts move charge from anions to cations, so they compare only between sites with like neighbours, and to about 0.03 electron. In our tests an imbalance of under 0.2 electron followed the gradient poorly."]}, "run_times": {"this_property": ["r²SCAN+rVV10 single point with electric field gradients (12 atoms, 108 k-points): 17 s on 16 vCPUs (Intel Xeon).", "r²SCAN+rVV10 single point (12 atoms, 108 k-points): 13 s on 16 vCPUs (Intel Xeon).", "Together these used 8.0 vCPU-minutes."]}}